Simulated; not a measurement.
{"formula": "Ba(BF4)(PF6)", "space_group": "P-62m", "property": "band gap", "method": {"name": "HSE06, without phonons or spin–orbit coupling, but for the values that name the coupling", "program": "dft", "known_error": "In our tests on 19 halides to which it gave over 6 eV, HSE06 was 2 eV narrower than the measured gap on average."}, "structure": {"cell": {"a": 10.409, "c": 6.173}, "sites": [["Ba", "1a", 0, 0, 0], ["Ba", "2d", "1/3", "2/3", 0.5], ["B", "3g", 0.2484, 0, 0.5], ["P", "3f", 0.562, 0, 0], ["F", "3f", 0.4095, 0, 0], ["F", "3f", 0.717, 0, 0], ["F", "6i", 0.1716, 0, 0.3148], ["F", "6k", 0.1263, 0.3899, 0.5], ["F", "12l", 0.1276, 0.6272, 0.186]], "relaxed_in": "r²SCAN", "starting_structure": "a calculated one from the Materials Project"}, "values": {"band_gap_eV": 10.01, "gap_type": "direct", "valence_top_at": "Γ", "conduction_bottom_at": "Γ", "least_direct_gap_eV": 10.01, "band_gap_with_spin_orbit_eV": 10.0}, "ground_state": {"method": "r²SCAN", "program": "dft", "energy_above_hull_meV_per_atom": 0, "band_gap_eV": 8.59, "magnetic_order": "none"}, "notes_on_the_results": {"notes": ["The gap with spin–orbit coupling is HSE06's, less the 0.01 eV that the coupling takes from the gap in r²SCAN on this structure."]}, "run_times": {"this_property": ["HSE06 single point with band energies (39 atoms, 12 k-points, bands at 3 k-points): 2.6 min on 16 vCPUs (AMD EPYC).", "r²SCAN+SOC single point with band energies (39 atoms, 36 k-points, with a search for the band edges over many further k-points): 10 min on 16 vCPUs (AMD EPYC).", "Together these used 3.4 vCPU-hours.", "Of these, the runs added for a study of the band edges with spin–orbit coupling (methods run: r²SCAN+SOC) used 2.7 vCPU-hours.", "A calculation may also rest on runs that weren't added for it."]}}